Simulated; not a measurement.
{"formula": "ZrFeCoP2", "space_group": "I-4m2", "property": "altermagnetism and spin splitting", "method": {"name": "r²SCAN", "program": "dft", "known_error": "Its classing of a given order agreed with a second analysis for all 137 antiferromagnets in our tests, so it is as sure as the calculated order and structure."}, "notes": ["The remaining notes are on the crystal's structure and ground state.", "r²SCAN puts the magnetic metals Cr, Fe and Co too low in energy beside many of their compounds, so one that has been made can seem unstable, most of all where that element is among its competing phases.", "r²SCAN can give a metal moments that are too large, or that the real one lacks, and can choose the wrong order."], "structure": {"cell": {"a": 3.751, "c": 9.097}, "sites": [["Zr", "2a", 0, 0, 0], ["Fe", "2c", 0, 0.5, 0.25], ["Co", "2d", 0, 0.5, 0.75], ["P", "4e", 0, 0, 0.374]], "relaxed_in": "r²SCAN", "starting_structure": "a calculated one from the Alexandria database"}, "values": {"is_altermagnet": false, "largest_spin_moment_within_a_sphere_μB": 1.26}, "ground_state": {"method": "r²SCAN", "program": "dft", "energy_above_hull_meV_per_atom": 63, "magnetic_order": "antiferromagnetic"}, "notes_on_the_results": {"notes": ["In the calculated order, spins are parallel out to 3.75 Å, and opposed in all of the Fe–Fe pairs at 5.27 Å and in none at 5.30 Å. The real crystal's pattern can be another.", "It isn't an altermagnet, since a translation takes one spin's atoms to the other's, which makes the two spins' bands the same at every k-point. None of the orders that were searched is one."]}}